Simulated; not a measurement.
{"material": "monolayer WS₂ on Os(10-10)", "family": "contacts to monolayer semiconductors", "design": {"channel": "WS2", "contact": "Os", "face": "(10-10)"}, "system": "monolayer WS₂ on Os(10-10)", "channel": "WS₂", "contact": "Os", "contact_structure": "hcp", "contact_face": "(10-10)", "method": "One unstrained sheet on a slab of the contact, relaxed in r²SCAN+rVV10 by our DFT code, with 0.1 eV of Gaussian smearing, from a structure that the learned potential PET-MAD had chosen and relaxed. The free sheet's HSE06 band edges, with spin–orbit shifts from r²SCAN in VASP, are placed by the electrostatic potential at the sheet's innermost atoms. The values are the cells' weighted mean.", "check_against_measurements": {"summary": "Against published spectra of 18 monolayers on clean conductors (such as those of Bruix et al.), hole barriers were 0.20 eV off (root mean square, and 0.64 at worst), and the change from one channel to another 0.13 eV off, while three monolayer transistors' electron barriers (Xing et al. and Liu et al.) were 0.16 to 0.63 eV under the calculated ones. The change from one contact to another is much less sure: in those spectra it was 0.23 eV off, no better than predicting no change (0.20), and in devices, mostly of thicker flakes that were calculated as one sheet, it was 0.34 eV off against 0.42, a gain that rests on one laboratory's series, with only 5 of 14 large calculated changes measured at half their size or more. One more measured contact gave no result, as its relaxation didn't settle. A later comparison, with one spectrum each of MoSSe, WSSe, PtTe₂, phosphorene, arsenene and PbI₂ (such as that of Sakano et al.), was worse: their hole barriers were 0.38 eV off (0.73 for phosphorene), and a change of channel 0.41 eV, against 0.73 for predicting none. Beyond those, only the dichalcogenides of Mo and W, PtSe₂, InSe and GaSe were compared. The other properties, the metallic compounds and most of the other contacts weren't.", "properties": {"electron barrier": {"bar": "missed, with an error of 0.23 eV in a change of contact in spectra, against 0.20 for predicting no change, though it met the bar in devices and, over all the spectra, for a change of channel", "least_change_taken_as_resolved": "0.45 eV"}, "hole barrier": {"bar": "missed, with an error of 0.23 eV in a change of contact in spectra, against 0.20 for predicting no change, though it met the bar in devices and, over all the spectra, for a change of channel", "least_change_taken_as_resolved": "0.45 eV"}}, "failed": {"a barrier's change between two contacts, against spectra": "an error in a change of 0.23 eV, against a bar of 0.40 and 0.20 for predicting no change, though it beat that against devices"}}, "limits": "This is an ideal, clean and static contact to an undoped sheet, unlike a metal that is evaporated straight onto one. The free sheet's edges are moved rigidly, which leaves out the contact's screening of the gap and the mixing of their states. Barriers read from transistors can be far lower. Only pure Fe, Co and Ni have spin, and no charge density wave is looked for, though a contact's free top layer can relax into one. The sheet can shift one thin slab's work function by up to about 0.3 eV.", "caution": "Some of these results are doubtful; see the notes after them.", "definitions": "The electron barrier is the sheet's conduction edge less the Fermi level, and the hole barrier the Fermi level less its valence edge. The spacing is between the two facing planes of atoms. The work of separation parts the two without letting either relax.", "free_sheet": {"structure": "2H", "lattice_A": [3.17, 3.17], "ionisation_energy_eV": 5.89, "electron_affinity_eV": 3.823}, "values": {"electron_barrier_eV": 0.892, "hole_barrier_eV": 1.174, "work_function_of_slab_underside_eV": 5.198, "vacuum_level_change_on_adding_sheet_eV": -0.525, "rigid_work_of_separation_J_per_m2": 1.641, "spacing_between_outer_planes_A": 2.278}, "cells": [{"contact_thickness": "8 planes", "contact_strains": [0.0051, -0.019], "area_A2": 69.6, "weight": 0.5, "values": {"electron_barrier_eV": 0.884, "hole_barrier_eV": 1.183, "work_function_of_slab_underside_eV": 5.2, "vacuum_level_change_on_adding_sheet_eV": -0.535, "rigid_work_of_separation_J_per_m2": 1.669, "spacing_between_outer_planes_A": 2.284}, "largest_force_eV_per_A": 0.038, "structure_from_learned_potential": {"cell_A": [[0.0, 5.49, 0.0], [-12.678, 0.0, 0.0], [0.0, 0.0, 27.24]], "symbols": ["W", "S", "S", "W", "S", "S", "W", "S", "S", "W", "S", "S", "W", "S", "S", "W", "S", "S", "W", "S", "S", "W", "S", "S", "Os", "Os", "Os", "Os", "Os", "Os", "Os", "Os", "Os", "Os", "Os", "Os", "Os", "Os", "Os", "Os", "Os", "Os", "Os", "Os", "Os", "Os", "Os", "Os", "Os", "Os", "Os", "Os", "Os", "Os", "Os", "Os", "Os", "Os", "Os", "Os", "Os", "Os", "Os", "Os", "Os", "Os", "Os", "Os", "Os", "Os", "Os", "Os"], "positions_A": [[-15.049, 0.966, 18.643], [-15.059, 2.79, 20.24], [-15.062, 2.802, 17.122], [-16.637, 3.715, 18.676], [-16.654, 5.559, 20.205], [-16.646, 5.531, 17.06], [-11.884, 0.975, 18.681], [-11.88, 2.807, 20.234], [-11.935, 2.786, 17.078], [-13.475, 3.719, 18.681], [-13.478, 5.552, 20.234], [-13.424, 5.531, 17.08], [-8.722, 0.97, 18.675], [-8.704, 2.813, 20.204], [-8.713, 2.786, 17.06], [-10.31, 3.71, 18.643], [-10.3, 5.534, 20.239], [-10.295, 5.547, 17.121], [-5.563, 0.967, 18.624], [-5.558, 2.788, 20.207], [-5.473, 2.79, 17.064], [-7.118, 3.712, 18.623], [-7.123, 5.532, 20.206], [-7.208, 5.535, 17.062], [-8.497, 2.748, 14.751], [-4.29, 2.746, 14.794], [0.09, 2.746, 14.778], [-8.39, 0.001, 14.793], [-4.183, 0.003, 14.752], [-0.092, 0.002, 14.779], [-6.336, 4.124, 13.98], [-2.112, 4.071, 13.989], [-10.561, 4.174, 13.985], [-6.337, 1.378, 13.98], [-2.111, 1.429, 13.985], [-10.562, 1.326, 13.989], [-8.452, 4.117, 12.434], [-4.226, 4.117, 12.434], [0.0, 4.117, 12.434], [-8.452, 1.372, 12.434], [-4.226, 1.372, 12.434], [0.0, 1.372, 12.434], [-6.339, 0.0, 11.657], [-2.113, 0.0, 11.657], [-10.565, 0.0, 11.657], [-6.339, 2.745, 11.657], [-2.113, 2.745, 11.657], [-10.565, 2.745, 11.657], [-8.452, 5.49, 10.035], [-4.226, 5.49, 10.035], [0.0, 5.49, 10.035], [-8.452, 2.745, 10.035], [-4.226, 2.745, 10.035], [0.0, 2.745, 10.035], [-6.339, 1.372, 9.241], [-2.113, 1.372, 9.241], [-10.565, 1.372, 9.241], [-6.339, 4.117, 9.241], [-2.113, 4.117, 9.241], [-10.565, 4.117, 9.241], [-8.452, 1.372, 7.673], [-4.226, 1.372, 7.673], [0.0, 1.372, 7.673], [-8.452, 4.117, 7.673], [-4.226, 4.117, 7.673], [0.0, 4.117, 7.673], [-6.339, 2.745, 7.0], [-2.113, 2.745, 7.0], [-10.565, 2.745, 7.0], [-6.339, 0.0, 7.0], [-2.113, 0.0, 7.0], [-10.565, 0.0, 7.0]]}, "structure_after_dft": {"cell_A": [[0.0, 5.49, 0.0], [-12.678, 0.0, 0.0], [0.0, 0.0, 27.24]], "symbols": ["W", "S", "S", "W", "S", "S", "W", "S", "S", "W", "S", "S", "W", "S", "S", "W", "S", "S", "W", "S", "S", "W", "S", "S", "Os", "Os", "Os", "Os", "Os", "Os", "Os", "Os", "Os", "Os", "Os", "Os", "Os", "Os", "Os", "Os", "Os", "Os", "Os", "Os", "Os", "Os", "Os", "Os", "Os", "Os", "Os", "Os", "Os", "Os", "Os", "Os", "Os", "Os", "Os", "Os", "Os", "Os", "Os", "Os", "Os", "Os", "Os", "Os", "Os", "Os", "Os", "Os"], "positions_A": [[-15.043, 0.99, 18.633], [-15.06, 2.79, 20.246], [-15.055, 2.815, 17.105], [-16.612, 3.723, 18.671], [-16.66, 5.582, 20.176], [-16.641, 5.535, 17.048], [-11.87, 0.982, 18.683], [-11.882, 2.823, 20.22], [-11.964, 2.797, 17.064], [-13.488, 3.727, 18.683], [-13.476, 5.568, 20.22], [-13.394, 5.542, 17.065], [-8.746, 0.978, 18.671], [-8.698, 2.837, 20.176], [-8.717, 2.79, 17.048], [-10.315, 3.734, 18.633], [-10.298, 5.535, 20.246], [-10.304, 5.56, 17.105], [-5.569, 0.974, 18.59], [-5.552, 2.79, 20.168], [-5.424, 2.802, 17.022], [-7.111, 3.719, 18.59], [-7.128, 5.535, 20.168], [-7.256, 5.547, 17.022], [-8.52, 2.743, 14.753], [-4.342, 2.738, 14.808], [0.125, 2.743, 14.767], [-8.336, -0.007, 14.808], [-4.158, -0.002, 14.753], [-0.124, -0.002, 14.767], [-6.338, 4.124, 13.98], [-2.124, 4.059, 14.013], [-10.554, 4.191, 14.006], [-6.34, 1.379, 13.98], [-2.124, 1.446, 14.006], [-10.554, 1.314, 14.012], [-8.452, 4.117, 12.438], [-4.226, 4.117, 12.438], [0.0, 4.117, 12.438], [-8.452, 1.372, 12.438], [-4.226, 1.372, 12.438], [0.0, 1.372, 12.438], [-6.339, 0.0, 11.679], [-2.113, 0.0, 11.679], [-10.565, 0.0, 11.679], [-6.339, 2.745, 11.679], [-2.113, 2.745, 11.679], [-10.565, 2.745, 11.679], [-8.452, 5.49, 10.043], [-4.226, 5.49, 10.043], [0.0, 5.49, 10.043], [-8.452, 2.745, 10.043], [-4.226, 2.745, 10.043], [0.0, 2.745, 10.043], [-6.339, 1.372, 9.258], [-2.113, 1.372, 9.258], [-10.565, 1.372, 9.258], [-6.339, 4.117, 9.258], [-2.113, 4.117, 9.258], [-10.565, 4.117, 9.258], [-8.452, 1.372, 7.674], [-4.226, 1.372, 7.674], [0.0, 1.372, 7.674], [-8.452, 4.117, 7.674], [-4.226, 4.117, 7.674], [0.0, 4.117, 7.674], [-6.339, 2.745, 6.994], [-2.113, 2.745, 6.994], [-10.565, 2.745, 6.994], [-6.339, 0.0, 6.994], [-2.113, 0.0, 6.994], [-10.565, 0.0, 6.994]]}}, {"contact_thickness": "10 planes", "contact_strains": [0.0051, -0.019], "area_A2": 69.6, "weight": 0.5, "values": {"electron_barrier_eV": 0.9, "hole_barrier_eV": 1.166, "work_function_of_slab_underside_eV": 5.196, "vacuum_level_change_on_adding_sheet_eV": -0.515, "rigid_work_of_separation_J_per_m2": 1.614, "spacing_between_outer_planes_A": 2.272}, "largest_force_eV_per_A": 0.013, "structure_from_learned_potential": {"cell_A": [[0.0, 5.49, 0.0], [-12.678, 0.0, 0.0], [0.0, 0.0, 29.626]], "symbols": ["W", "S", "S", "W", "S", "S", "W", "S", "S", "W", "S", "S", "W", "S", "S", "W", "S", "S", "W", "S", "S", "W", "S", "S", "Os", "Os", "Os", "Os", "Os", "Os", "Os", "Os", "Os", "Os", "Os", "Os", "Os", "Os", "Os", "Os", "Os", "Os", "Os", "Os", "Os", "Os", "Os", "Os", "Os", "Os", "Os", "Os", "Os", "Os", "Os", "Os", "Os", "Os", "Os", "Os", "Os", "Os", "Os", "Os", "Os", "Os", "Os", "Os", "Os", "Os", "Os", "Os", "Os", "Os", "Os", "Os", "Os", "Os", "Os", "Os", "Os", "Os", "Os", "Os"], "positions_A": [[-14.535, 3.71, 21.03], [-14.525, 5.534, 22.626], [-14.521, 5.547, 19.508], [-16.109, 6.465, 21.067], [-16.106, 8.297, 22.62], [-16.16, 8.276, 19.465], [-11.343, 3.712, 21.009], [-11.348, 5.532, 22.592], [-11.434, 5.534, 19.448], [-12.947, 6.459, 21.061], [-12.929, 8.303, 22.59], [-12.939, 8.276, 19.447], [-8.184, 3.716, 21.061], [-8.201, 5.558, 22.59], [-8.193, 5.531, 19.446], [-9.788, 6.456, 21.01], [-9.782, 8.278, 22.592], [-9.698, 8.28, 19.449], [-5.022, 3.719, 21.068], [-5.025, 5.553, 22.62], [-4.971, 5.531, 19.466], [-6.596, 6.456, 21.03], [-6.606, 8.28, 22.626], [-6.608, 8.292, 19.508], [-8.516, 2.747, 17.181], [-4.136, 2.746, 17.165], [-0.045, 2.748, 17.138], [-8.409, 0.003, 17.138], [-4.318, 0.002, 17.165], [0.062, 0.002, 17.179], [-6.338, 4.071, 16.374], [-2.109, 4.175, 16.37], [-10.562, 4.124, 16.366], [-6.337, 1.43, 16.37], [-2.11, 1.326, 16.375], [-10.563, 1.378, 16.365], [-8.452, 4.117, 14.822], [-4.226, 4.117, 14.822], [0.0, 4.117, 14.822], [-8.452, 1.372, 14.822], [-4.226, 1.372, 14.822], [0.0, 1.372, 14.822], [-6.339, 0.0, 14.039], [-2.113, 0.0, 14.039], [-10.565, 0.0, 14.039], [-6.339, 2.745, 14.039], [-2.113, 2.745, 14.039], [-10.565, 2.745, 14.039], [-8.452, 5.49, 12.431], [-4.226, 5.49, 12.431], [0.0, 5.49, 12.431], [-8.452, 2.745, 12.431], [-4.226, 2.745, 12.431], [0.0, 2.745, 12.431], [-6.339, 1.372, 11.645], [-2.113, 1.372, 11.645], [-10.565, 1.372, 11.645], [-6.339, 4.117, 11.645], [-2.113, 4.117, 11.645], [-10.565, 4.117, 11.645], [-8.452, 1.372, 10.038], [-4.226, 1.372, 10.038], [0.0, 1.372, 10.038], [-8.452, 4.117, 10.038], [-4.226, 4.117, 10.038], [0.0, 4.117, 10.038], [-6.339, 2.745, 9.242], [-2.113, 2.745, 9.242], [-10.565, 2.745, 9.242], [-6.339, 0.0, 9.242], [-2.113, 0.0, 9.242], [-10.565, 0.0, 9.242], [-8.452, 2.745, 7.674], [-4.226, 2.745, 7.674], [0.0, 2.745, 7.674], [-8.452, 5.49, 7.674], [-4.226, 5.49, 7.674], [0.0, 5.49, 7.674], [-6.339, 4.117, 7.0], [-2.113, 4.117, 7.0], [-10.565, 4.117, 7.0], [-6.339, 1.372, 7.0], [-2.113, 1.372, 7.0], [-10.565, 1.372, 7.0]]}, "structure_after_dft": {"cell_A": [[0.0, 5.49, 0.0], [-12.678, 0.0, 0.0], [0.0, 0.0, 29.626]], "symbols": ["W", "S", "S", "W", "S", "S", "W", "S", "S", "W", "S", "S", "W", "S", "S", "W", "S", "S", "W", "S", "S", "W", "S", "S", "Os", "Os", "Os", "Os", "Os", "Os", "Os", "Os", "Os", "Os", "Os", "Os", "Os", "Os", "Os", "Os", "Os", "Os", "Os", "Os", "Os", "Os", "Os", "Os", "Os", "Os", "Os", "Os", "Os", "Os", "Os", "Os", "Os", "Os", "Os", "Os", "Os", "Os", "Os", "Os", "Os", "Os", "Os", "Os", "Os", "Os", "Os", "Os", "Os", "Os", "Os", "Os", "Os", "Os", "Os", "Os", "Os", "Os", "Os", "Os"], "positions_A": [[-14.538, 3.725, 21.006], [-14.524, 5.527, 22.616], [-14.511, 5.548, 19.471], [-16.09, 6.465, 21.048], [-16.111, 8.304, 22.587], [-16.186, 8.281, 19.435], [-11.336, 3.714, 20.979], [-11.353, 5.529, 22.557], [-11.467, 5.54, 19.408], [-12.963, 6.46, 21.051], [-12.927, 8.318, 22.559], [-12.937, 8.272, 19.429], [-8.166, 3.715, 21.051], [-8.202, 5.573, 22.559], [-8.192, 5.527, 19.429], [-9.793, 6.458, 20.979], [-9.776, 8.274, 22.557], [-9.662, 8.285, 19.409], [-5.038, 3.72, 21.048], [-5.017, 5.559, 22.587], [-4.943, 5.536, 19.435], [-6.591, 6.47, 21.007], [-6.604, 8.272, 22.616], [-6.618, 8.293, 19.472], [-8.542, 2.74, 17.199], [-4.12, 2.741, 17.149], [-0.054, 2.743, 17.142], [-8.398, -0.002, 17.142], [-4.332, -0.004, 17.149], [0.089, -0.005, 17.2], [-6.35, 4.064, 16.384], [-2.103, 4.188, 16.381], [-10.565, 4.126, 16.363], [-6.349, 1.443, 16.381], [-2.102, 1.319, 16.384], [-10.566, 1.381, 16.362], [-8.452, 4.117, 14.816], [-4.226, 4.117, 14.816], [0.0, 4.117, 14.816], [-8.452, 1.372, 14.816], [-4.226, 1.372, 14.816], [0.0, 1.372, 14.816], [-6.339, 0.0, 14.056], [-2.113, 0.0, 14.056], [-10.565, 0.0, 14.056], [-6.339, 2.745, 14.056], [-2.113, 2.745, 14.056], [-10.565, 2.745, 14.056], [-8.452, 5.49, 12.445], [-4.226, 5.49, 12.445], [0.0, 5.49, 12.445], [-8.452, 2.745, 12.445], [-4.226, 2.745, 12.445], [0.0, 2.745, 12.445], [-6.339, 1.372, 11.653], [-2.113, 1.372, 11.653], [-10.565, 1.372, 11.653], [-6.339, 4.117, 11.653], [-2.113, 4.117, 11.653], [-10.565, 4.117, 11.653], [-8.452, 1.372, 10.05], [-4.226, 1.372, 10.05], [0.0, 1.372, 10.05], [-8.452, 4.117, 10.05], [-4.226, 4.117, 10.05], [0.0, 4.117, 10.05], [-6.339, 2.745, 9.276], [-2.113, 2.745, 9.276], [-10.565, 2.745, 9.276], [-6.339, 0.0, 9.276], [-2.113, 0.0, 9.276], [-10.565, 0.0, 9.276], [-8.452, 2.745, 7.689], [-4.226, 2.745, 7.689], [0.0, 2.745, 7.689], [-8.452, 5.49, 7.689], [-4.226, 5.49, 7.689], [0.0, 5.49, 7.689], [-6.339, 4.117, 6.999], [-2.113, 4.117, 6.999], [-10.565, 4.117, 6.999], [-6.339, 1.372, 6.999], [-2.113, 1.372, 6.999], [-10.565, 1.372, 6.999]]}}], "notes_on_the_results": {"notes": ["the sheet is chemically bound, by over 1 J/m², so mixed states may lie in its gap, and the barriers only say where the free sheet's edges would lie"]}, "run_times": ["starting structure from the learned potential PET-MAD, 2 runs (72 to 84 atoms): 49 to 78 s each on 16 vCPUs (AMD EPYC).", "r²SCAN+rVV10 relaxation in our DFT code, 2 runs (72 to 84 atoms): 470 to 1,094 s each on 16 vCPUs (Intel Xeon).", "r²SCAN+rVV10 single point in our DFT code, 2 runs (72 to 84 atoms): 98 to 126 s each on 60 vCPUs (AMD EPYC).", "r²SCAN+rVV10 single points on the whole and its two parts in our DFT code (72 atoms): 168 s on 16 vCPUs (AMD EPYC).", "r²SCAN+rVV10 single points on the whole and its two parts in our DFT code (84 atoms): 245 s on 16 vCPUs (AMD EPYC)."]}